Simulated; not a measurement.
{"molecule": "Ag(PH3)", "what": "How (phosphine)silver ionises, takes up an electron and breaks into ions, in the gas", "formula": "H3AgP", "ligands": {"PH3": "phosphine"}, "about": "Each species is calculated as one molecule in vacuum, in its lowest form found. Molecules are chosen to fill series, and some have never been made.", "series": ["The ions of M(PH3), in the gas", "The ions of AgL (L neutral), in the gas", "Ions by the loss of PH3 from M(PH3), in the gas", "Ions by the loss of L from AgL (L neutral), in the gas"], "method": {"program": "PySCF 2.15.1, with density fitting. Our own code converges most of its orbitals, by direct minimisation, moves the atoms, and does some of its sums in a faster order.", "structures": "Relaxed in ωB97X-D3(BJ) and def2-TZVP (def2-SVP on C and H past 12 atoms), with core potentials beyond Kr, and with diffuse s and p functions for an anion. Differences of its forces gave the harmonic vibrations. Hirshfeld's charges and spins rest on spherical, spin-restricted Hartree–Fock atoms in their ground configurations, with fractional fillings.", "search": "A neutral's shapes, conformers and spins were searched with the learned potential OrbMol-v2, and then with DFT. Each ion was relaxed in its likely spins, first in def2-SVP, from the neutral's structure, from forms that the potential proposed and, with up to 8 atoms, from stretched and bent ones. It's the lowest form that any start reached, even if its bonds changed. Other isomers weren't searched for, and may lie lower.", "energies": "Differences of single points on those structures, with all electrons and scalar relativity (X2C), in x2c-TZVPPall with diffuse s, p and d functions (on H, x2c-TZVPall with a diffuse s). Each electronic state is the lowest found in ωB97X-D3(BJ), and the other methods start from it. Open shells are unrestricted, and so is a singlet where that was found to lower it. The main method is ωB97M-V, whose VV10 term is added after convergence, and B2GP-PLYP is a double hybrid. Each species has the spin that is lowest in ωB97M-V, unless all three other functionals put another lower. PBE0, and r²SCAN more so, tend to spread a hole or an extra electron too widely, which makes such ions too stable. An anion counts only if it holds its electron, in ωB97M-V and at its own structure, since the energy of one that doesn't depends on the basis.", "CCSD(T)": "On BHandHLYP's determinant of the same state, in x2c-QZVPPall with diffuse s to f functions (on H, x2c-TZVPPall with diffuse s and p). The empty orbitals are cut to the natural ones with fillings over about 10⁻⁴, and MP2 adds the rest. The valence is correlated, with the outer core of groups 1 to 12 and the filled d shell of groups 13 and 14. It isn't extrapolated to a complete basis.", "shared_terms": "Every method's value includes the same spin–orbit shift, from two-component X2C with Boettger's screening, in a split-valence basis, with 30% exact and 70% non-collinear Slater exchange, whose spin part is scaled where a transition metal's spin would otherwise change. In tests that scaling itself lowered a state by up to 0.14 eV (2% of an ionisation energy), and which states had it isn't recorded. The shift can also miss much of a degenerate level's lowering, which matters most in small radicals of heavy metals. Adiabatic values and thresholds are for 0 K, with the same unscaled zero-point energies. Vertical ones have none. An affinity is positive where the anion lies below the neutral.", "neutrals_whose_search_was_refined_in_PBE0-D3(BJ)_in_dft": ["PH3"]}, "checks_against_measurements": ["On 24 measured vertical ionisation energies of transition metals' compounds (d⁰ and d¹⁰ halides and oxides, metallocenes and two carbonyls), ωB97M-V is off by a mean of 0.22 eV (2.3%), which passes the limit of 5% that was set beforehand, as do its trends. It had no case like this one, so this counts as unchecked.", "On 23 measured adiabatic ionisation energies of transition metals' compounds (small oxides, carbonyls, Cp compounds and three monofluorides), ωB97M-V is off by a mean of 0.22 eV (2.9%), which passes the limit of 5% that was set beforehand, as do its trends. It had no case like this one, so this counts as unchecked.", "On 36 measured adiabatic electron affinities of transition metals' compounds (mostly oxides and carbonyls, with only two halides), ωB97M-V is off by a mean of 0.20 eV (9.8%), which passes the limit of 12% that was set beforehand, as do its trends. It had no case like this one, so this counts as unchecked.", "On 14 measured vertical detachment energies (two thirds of them of metal halides' closed-shell anions), ωB97M-V is off by a mean of 0.13 eV (2.7%), but that is too few to judge. It gave no value for 1 more. Its mean signed error is -2.0%, and its largest is 0.22 eV. Its differences between related molecules are 17% off, and 5 of the 5 that are clearly not zero have the right sign. The other methods' mean errors are PBE0-D3(BJ) 11.1% on 14, r²SCAN-D4 15.0% on 14, B2GP-PLYP-D3(BJ) 5.4% on 14, CCSD(T) 1.2% on 14.", "On 16 measured thresholds of dissociative ionisation (of halomethanes, three hydrides and three carbonyls), ωB97M-V is off by a mean of 0.25 eV (2.1%), which passes the limit of 3% that was set beforehand, as do its trends. It had no case like this one, so this counts as unchecked.", "Vertical affinities and the other thresholds have no check of their own."], "check_of_the_search": "120 of these molecules, of up to 25 atoms, were drawn at random and calculated again from other starts, with twice the search. Of 63 main-group ones, 59 kept their ionisation energies and adiabatic affinity within 0.05 eV (about 0.5% of an ionisation energy), and in 1 a value changed by over 0.2 eV or only one search found the ion. Of 57 with a transition metal, 54 kept their ionisation energies and adiabatic affinity within 0.05 eV (about 0.5% of an ionisation energy), and in none a value changed by over 0.2 eV or only one search found the ion.", "check_in_a_second_code": "Psi4 1.11 repeated ωB97M-V's single points for 56 small molecules drawn at random, from its own first guess and with no search for the electronic state. Of 99 adiabatic ionisation energies and affinities, 88 agree within 0.02 eV (about 0.2% of an ionisation energy, or 1% of an affinity), and 9 differ by over 0.1 eV. In 8 of those Psi4's total energies are the higher, as they would be if it stopped in a higher state. The median difference is 0.3 meV. ", "ionisation": {"vertical_ionisation_energy": {"eV": {"ωB97M-V": 5.7, "PBE0-D3(BJ)": 5.92, "r²SCAN-D4": 6.08, "B2GP-PLYP-D3(BJ)": 5.88, "CCSD(T)": 5.93}, "agreement": "They agree on its sign, and span 0.38 eV (7% of ωB97M-V's).", "of_which_eV": {"spin–orbit": 0.0}}, "adiabatic_ionisation_energy": {"eV": {"ωB97M-V": 5.66, "PBE0-D3(BJ)": 5.85, "r²SCAN-D4": 5.98, "B2GP-PLYP-D3(BJ)": 5.8, "CCSD(T)": 5.85}, "agreement": "They agree on its sign, and span 0.32 eV (6% of ωB97M-V's).", "of_which_eV": {"zero-point": 0.06, "spin–orbit": 0.0}}, "the_ion's_relaxation_from_the_neutral's_structure_in_ωB97M-V_eV": -0.1, "the_orbital_that_is_emptied_in_ωB97M-V": {"percent_on": {"Ag 5s": 82, "P 3s": 6, "P 3p": 5, "beyond the free atoms' filled and partly filled shells": 7}, "rms_radius_Å": 2.1, "without_that_electron_it_is_a": "singlet"}}, "attachment": {"vertical_electron_affinity": {"eV": {"ωB97M-V": 0.43, "PBE0-D3(BJ)": 0.51, "r²SCAN-D4": 0.53, "B2GP-PLYP-D3(BJ)": 0.53, "CCSD(T)": 0.65}, "agreement": "They agree on its sign, and span 0.22 eV (51% of ωB97M-V's).", "of_which_eV": {"spin–orbit": 0.0}}, "anion's_vertical_detachment_energy": {"the_ion_is": "loosely held pieces", "eV": {"ωB97M-V": 1.19, "PBE0-D3(BJ)": 1.25, "r²SCAN-D4": 1.35, "CCSD(T)": 1.41}, "of_which_eV": {"spin–orbit": 0.0}}, "the_extra_electron's_orbital_in_the_relaxed_anion_in_ωB97M-V": {"percent_on": {"Ag 5s": 98}, "rms_radius_Å": 2.4, "without_that_electron_it_is_a": "doublet"}, "notes": ["Ag(PH3)⁻ has 1 stretched or broken Ag–P bond (4.21 Å). Without the long bond, its pieces are Ag (Hirshfeld charge -0.87) and PH3 (Hirshfeld charge -0.13).", "A spectrum is unlikely to show the adiabatic value, since that form is so unlike the neutral, and a barrier may lie between them.", "In the search's def2-SVP, the lowest form with the neutral's bonds is a triplet 1.6 eV higher, which may not be a minimum."]}, "breaking": {"a_threshold_is": "The least energy that an electron has to bring, for two parts at rest in their lowest forms. An ion can appear later than that, since no barrier or rate of breaking is calculated, and attachment happens only at the molecule's resonances, which aren't calculated either. A negative threshold means that the step gives out energy. To break a bond into neutrals or an ion pair, an electron usually has to excite the molecule first, which can take several eV more than the energy given. Only the breaks that are listed were calculated, and another, such as one within a ligand or the loss of H2 or HX, may need less.", "breaks": [{"parts": [{"species": "Ag", "name": "silver atom", "spins": {"Ag": "doublet", "Ag⁺": "singlet", "Ag⁻": "singlet"}, "in_ωB97M-V_eV": {"adiabatic ionisation energy": 7.26}}, {"species": "PH3", "name": "phosphine", "spins": {"PH3": "singlet", "PH3⁺": "doublet"}, "in_ωB97M-V_eV": {"adiabatic ionisation energy": 9.85}, "notes": ["No form of PH3⁻ was found that holds its electron and lies less than 1 eV above PH3, in ωB97X-D3(BJ) and without zero-point energy."]}], "thresholds": [{"bond dissociation energy at 0 K": "Ag(PH3) → Ag + PH3", "eV": {"ωB97M-V": 0.16, "PBE0-D3(BJ)": 0.22, "r²SCAN-D4": 0.32, "B2GP-PLYP-D3(BJ)": 0.22, "CCSD(T)": 0.18}, "agreement": "They agree on its sign, and span 0.16 eV (100% of ωB97M-V's).", "of_which_eV": {"zero-point": -0.02, "spin–orbit": 0.0}}, {"dissociative ionisation": "e⁻ + Ag(PH3) → Ag⁺ + PH3 + 2 e⁻", "eV": {"ωB97M-V": 7.43, "PBE0-D3(BJ)": 7.85, "r²SCAN-D4": 8.11, "B2GP-PLYP-D3(BJ)": 7.77, "CCSD(T)": 7.74}, "agreement": "They agree on its sign, and span 0.68 eV (9% of ωB97M-V's).", "of_which_eV": {"zero-point": -0.02, "spin–orbit": 0.01}}, {"dissociative ionisation": "e⁻ + Ag(PH3) → Ag + PH3⁺ + 2 e⁻", "eV": {"ωB97M-V": 10.01, "PBE0-D3(BJ)": 9.94, "r²SCAN-D4": 10.0, "B2GP-PLYP-D3(BJ)": 9.9, "CCSD(T)": 10.0}, "agreement": "They agree on its sign, and span 0.11 eV (1% of ωB97M-V's).", "of_which_eV": {"zero-point": -0.04, "spin–orbit": 0.0}}, {"dissociative attachment": "e⁻ + Ag(PH3) → Ag⁻ + PH3", "eV": {"ωB97M-V": -0.92, "PBE0-D3(BJ)": -0.9, "r²SCAN-D4": -0.9, "B2GP-PLYP-D3(BJ)": -0.93, "CCSD(T)": -1.1}, "of_which_eV": {"zero-point": -0.02, "spin–orbit": 0.0}}, {"ion pair": "e⁻ + Ag(PH3) → Ag⁻ + PH3⁺ + e⁻", "eV": {"ωB97M-V": 8.92, "PBE0-D3(BJ)": 8.82, "r²SCAN-D4": 8.78, "B2GP-PLYP-D3(BJ)": 8.75, "CCSD(T)": 8.72}, "agreement": "They agree on its sign, and span 0.20 eV (2% of ωB97M-V's).", "of_which_eV": {"zero-point": -0.04, "spin–orbit": 0.0}}]}], "notes": ["In ωB97M-V the lowest dissociative ionisation here is e⁻ + Ag(PH3) → Ag⁺ + PH3 + 2 e⁻, at 7.43 eV. It's the lowest in the other methods too."]}, "structures": [{"species": "Ag(PH3)", "spin": "doublet", "⟨S²⟩_in_ωB97M-V": 0.75, "starts_relaxed": {"by the learned potential": 32, "by DFT": 6}, "in_ωB97X-D3(BJ)": {"parts": [{"part": "Ag", "count": 1, "Hirshfeld_charge_e": -0.13, "Hirshfeld_spin": 0.89}, {"part": "PH3", "count": 1, "distances_Å": {"Ag–P": 2.57}, "Hirshfeld_spin": 0.11}], "zero_point_energy_eV": 0.688, "harmonic_wavenumbers_cm⁻¹": "110 111 146 999 1142 1142 2473 2488 2489", "atoms_Å": "Ag 0.000 0.000 0.000; P -0.737 1.502 -1.951; H -1.977 2.173 -1.912; H -0.880 0.960 -3.245; H 0.044 2.616 -2.322"}}, {"species": "Ag(PH3)⁺", "spin": "singlet", "starts_relaxed": {"by the learned potential": 14, "by DFT": 3}, "in_ωB97X-D3(BJ)": {"parts": [{"part": "Ag", "count": 1}, {"part": "PH3", "count": 1, "distances_Å": {"Ag–P": 2.397}, "Hirshfeld_charge_e": 0.39}], "zero_point_energy_eV": 0.745, "harmonic_wavenumbers_cm⁻¹": "272 426 427 986 1125 1125 2538 2559 2559", "atoms_Å": "Ag 0.000 0.000 0.000; P 0.990 1.807 -1.225; H 2.350 1.670 -1.532; H 0.951 3.063 -0.606; H 0.429 2.078 -2.480"}}, {"species": "Ag(PH3)⁻", "spin": "singlet", "spins_relaxed": ["singlet", "triplet"], "starts_relaxed": {"by the learned potential": 20, "by DFT": 6}, "in_ωB97X-D3(BJ)": {"parts": [{"part": "Ag", "count": 1, "Hirshfeld_charge_e": -0.87}, {"part": "PH3", "count": 1, "distances_Å": {"Ag–P": 4.214}, "Hirshfeld_charge_e": -0.13}], "zero_point_energy_eV": 0.669, "harmonic_wavenumbers_cm⁻¹": "46 88 146 1017 1140 1145 2328 2440 2446", "atoms_Å": "Ag 0.000 0.000 0.000; P 1.263 2.869 -2.815; H 0.850 2.013 -1.756; H 1.633 1.803 -3.672; H -0.034 2.989 -3.373"}}], "run_times": ["search over shapes, conformers and spins, with the learned potential OrbMol-v2 (5 atoms): 21 s on 4 vCPUs (AMD EPYC).", "ωB97X-D3(BJ) relaxations of a neutral species, with its vibrations, and its single points in four functionals and with spin–orbit coupling, and its ions at that structure, its Hartree–Fock orbitals and its dipole in small fields, in PySCF, 3 runs (1 to 5 atoms): 26 to 276 s each on 4 vCPUs (AMD EPYC).", "CCSD(T) in a quadruple-zeta basis, in PySCF, 6 runs (5 atoms): 38 to 161 s each on 8 vCPUs (AMD EPYC, Intel Xeon).", "search over the ions' shapes, conformers and spins, with the learned potential OrbMol-v2, 2 runs (4 to 5 atoms): 14 to 29 s each on 4 vCPUs (AMD EPYC).", "ωB97X-D3(BJ) relaxations of a cation, with its vibrations, and its single points in four functionals and with spin–orbit coupling, in PySCF, 3 runs (1 to 5 atoms): 18 to 142 s each on 4 vCPUs (AMD EPYC).", "ωB97X-D3(BJ) relaxations of an anion, with its vibrations, and its single points in four functionals and with spin–orbit coupling, in PySCF, 2 runs (1 to 5 atoms): 31 to 192 s each on 4 vCPUs (AMD EPYC).", "CCSD(T) in a quadruple-zeta basis, in PySCF, 5 runs (1 to 4 atoms): 8 to 39 s each on 4 vCPUs (AMD EPYC).", "ωB97X-D3(BJ) relaxations of an anion, in PySCF (4 atoms): 18 s on 4 vCPUs (AMD EPYC)."]}